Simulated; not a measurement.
{"formula": "Cs2MnCl4", "space_group": "P2_1/m", "property": "altermagnetism and spin splitting", "method": {"name": "r²SCAN+U+rVV10 (U = 1.7 eV on Mn)", "program": "dft", "known_error": "Its classing of a given order agreed with a second analysis for all 137 antiferromagnets in our tests, so it is as sure as the calculated order and structure."}, "notes": ["These values belong to the calculated collinear order, which may well not be the real one, and another order would have others.", "The remaining notes are on the crystal's structure and ground state.", "In our tests on five chlorides and bromides, the gap in r²SCAN with a U was up to 1.5 eV too narrow.", "r²SCAN+U+rVV10 can choose the wrong magnetic order, or give one to a crystal that really has none."], "caution": "The crystal's structure or ground state is in some doubt; see the notes after the results.", "values": {"is_altermagnet": false, "largest_spin_moment_within_a_sphere_μB": 4.29}, "measured": ["Measured on Cs2MnCl4 (α (low-temperature, K2NiF4 type), I4/mmm): ordered moment 4.9 μB (for Mn, 4.2 K, neutron diffraction)."], "structure": {"cell": {"a": 6.923, "b": 7.254, "c": 9.939, "beta": 111.24}, "sites": [["Cs", "2e", 0.1453, 0.25, 0.3963], ["Cs", "2e", 0.3098, 0.25, 0.9753], ["Mn", "2e", 0.6737, 0.25, 0.7654], ["Cl", "2e", 0.84, 0.25, 0.0237], ["Cl", "2e", 0.9163, 0.25, 0.6517], ["Cl", "4f", 0.5457, 0.4924, 0.2941]], "relaxed_in": "r²SCAN+U+rVV10 (U = 1.7 eV on Mn)", "starting_structure": "a calculated one from the Alexandria database"}, "ground_state": {"method": "r²SCAN+U+rVV10", "program": "dft", "energy_above_hull_meV_per_atom": 39, "magnetic_order": "antiferromagnetic", "kind_of_order_is_decided_in_this_method": false}, "notes_on_the_results": {"notes": ["In the calculated order, spins are opposed in all of the Mn–Mn pairs at 6.13 Å and in all at 6.33 Å. The real crystal's pattern can be another.", "It isn't an altermagnet, since an inversion takes one spin's atoms to the other's, which makes the two spins' bands the same at every k-point. None of the orders that were searched is one.", "The remaining notes are on the crystal's structure and ground state.", "The crystal lies 39 meV per atom above another structure of this formula, one from the Materials Project in space group I4/mmm.", "The magnetic order is undecided, since the lowest states are too close to rank with confidence.", "The gap depends on the order: in r²SCAN+U+rVV10 and on the same k-points, another state, with a net moment of 5.0 μB per formula unit, has a gap that is 0.16 eV narrower."]}}